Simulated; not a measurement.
{"formula": "AcPt2Pb", "space_group": "Pmma", "property": "orbital make-up of the electronic states", "method": {"name": "r²SCAN, with Löwdin's projections of the states", "program": "our DFT code", "known_error": "In our tests on 61 crystals, our DFT code and VASP agreed within 0.05 eV on a centre and 1 point on a share nine times in ten, but another choice of orbitals often changes a share by 10 to 60% of itself, and typically moves a centre by 0.1 eV, or by 0.3 for an early metal's d and 0.7 for a metal's p."}, "notes": ["Our DFT code projects the states on free atoms' orbitals, made orthogonal by Löwdin's method, and our own script averages over energy, so counts and shares are approximate.", "A shell's centre is the mean energy of the middle 80% of its filled states, over all its element's atoms, and its marks are the means around their 10% and 90% points. Its count includes its share of the bonds, so a formally empty shell has one too.", "Energies are from the Fermi level, and states are counted down to −12 eV, or −17 for Ac 6d, Pb 6s and Pb 6p. A shell may have gaps between its marks, so its centre is a mean and needn't be a level. Weight in a distant band can pull a mark far out, and the centre too.", "Densities of states are of both spins, and are converged to about 5%, except beside narrow peaks and in dips. Those at the Fermi level are averaged over about 0.1 eV, so beside a steep edge they take in its tail.", "The rest of the states lies in shells that aren't named, such as most elements' outer s, or in no orbital, as between the atoms. Most metals' empty p shells aren't projected on, so their neighbours' counts and shares take in part of that weight.", "The d shell of Ac is wide enough to take in part of the neighbours' states, so its weight in the filled states and at the Fermi level can be too high.", "The f shell of Ac is empty in the free atom, so its count is mixed in from other states, and its weight in the filled states and at the Fermi level depends much on the projection.", "These states are calculated without spin–orbit coupling, which would split Pb 6p and Pt 5d."], "structure": {"cell": {"a": 5.951, "b": 4.325, "c": 7.661}, "sites": [["Ac", "2e", 0.25, 0, 0.2419], ["Pt", "2b", 0, 0.5, 0], ["Pt", "2e", 0.25, 0, 0.8454], ["Pb", "2f", 0.25, 0.5, 0.6274]], "relaxed_in": "r²SCAN", "starting_structure": "a calculated one from the Alexandria database"}, "values": {"filled_shells": {"Ac 6d": {"electrons_per_atom": 2.1, "centre_eV": -3.33, "lower_mark_eV": -7.2, "upper_mark_eV": -0.6}, "Ac 5f": {"electrons_per_atom": 0.5, "centre_eV": -3.03, "lower_mark_eV": -6.7, "upper_mark_eV": -0.7}, "Pt 5d": {"electrons_per_atom": 8.9, "centre_eV": -3.23, "lower_mark_eV": -4.9, "upper_mark_eV": -1.6}, "Pb 6s": {"electrons_per_atom": 1.6, "centre_eV": -8.82, "lower_mark_eV": -10.0, "upper_mark_eV": -3.6}, "Pb 6p": {"electrons_per_atom": 2.5, "centre_eV": -2.78, "lower_mark_eV": -6.4, "upper_mark_eV": -0.5}}, "states_at_the_fermi_level_per_eV_per_atom": 0.35, "mean_states_per_eV_per_atom_in_ranges_from_the_fermi_level": {"−1.5 to 0 eV": 0.52, "−0.3 to 0 eV": 0.46, "0 to 0.3 eV": 0.28, "0 to 1.5 eV": 0.42}, "shares_at_the_fermi_level_percent": {"Pb 6p": 28, "Pt 5d": 25, "Ac 6d": 23, "Ac 5f": 4, "Pb 6s": 3, "the rest": 17}, "states_at_the_fermi_level_per_eV_per_atom_of_its_element": {"Ac 6d": 0.32, "Ac 5f": 0.062, "Pt 5d": 0.17, "Pb 6s": 0.048, "Pb 6p": 0.39}}, "ground_state": {"method": "r²SCAN", "program": "our DFT code", "energy_above_hull_meV_per_atom": 0, "magnetic_order": "none"}, "notes_on_the_results": {"notes": ["Within 1.5 eV of the Fermi level the density of states, per eV and atom and averaged over about 0.1 eV, is highest (0.83) at the upper end of that range. Within 1.5 eV of the Fermi level it is lowest (0.26) at +0.20 eV."]}, "run_times": {"this_property": ["Our DFT code, r²SCAN single point with density of states (8 atoms, 240 k-points, 1,485-point k-mesh for the density of states): 1.9 min on 16 vCPUs (Intel Xeon)."]}}